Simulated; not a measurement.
{"material": "Fm-3m Au(100) on Pnma SrRuO₃(010)", "family": "joints between two conductors", "design": {"substrate": "SrRuO3", "film": "Au", "fit": 1}, "method": "One abrupt interface between two stoichiometric slabs in vacuum, at 0 K, with the film strained to the substrate. Indices are on the axes of each space group's standard setting. Each crystal was relaxed beforehand in r²SCAN+rVV10 in VASP. The learned potential PET-MAD ranked its faces and endings, and with D3 chose the arrangement, and but for magnetic metals and some other magnets set the film's thinning and inner displacements and each slab's far face, which DFT holds as they are. r²SCAN+rVV10 in our DFT code (PAW, 480 eV, dipole correction) relaxed up to 6 Å on each side of the interface, and the same atoms of each slab alone, for up to three pairs of endings. The values are those of the pair with the highest work of separation less the cost of its two cuts, which is the potential's less what the bare slabs gain in DFT.", "check_against_measurements": {"summary": "The works were compared with published values for 30 pairs. The 6 pairs of solid elements, whose values rest on estimated surface energies, were 0.27 J/m² off (root mean square), but the 24 of a metal on a carbide, nitride or boride, mostly measured as liquid drops and then raised by 28% (the median by which the solid metals' calculated surface energies exceed their liquids' measured surface tensions), were 1.3 J/m² too high on average, and their differences hardly beat predicting none (1.15 against 1.26 J/m²). The work functions of 41 faces, nearly all of elements, were 0.31 eV off, and 0.11 eV too low on average. Works between other compounds, and the distance, are unchecked. About a fifth of the library was added after this comparison: most of its magnets, ordered alloys and semimetals, every crystal of over 24 atoms, and those with Pr, Nd or a noble gas.", "properties": {"work of separation": {"bar": "missed, with an error in a change of 1.18 J/m², against a bar of 0.45 and 1.44 for predicting no change", "least_change_taken_as_resolved": "1.45 J/m²"}, "contact potential": {"bar": "missed, with an error in a change of 0.41 eV, against a bar of 0.30 and 0.82 for predicting no change", "least_change_taken_as_resolved": "0.45 eV"}}}, "warnings": ["Nothing tests how far the two crystals would react in time, or whether this interface could be grown. Other faces, endings or oxygen contents can give very different values."], "substrate": {"formula": "SrRuO3", "space_group": "Pnma", "lattice_lengths_A": [5.531, 7.848, 5.568], "face": "(010)", "cells_in_the_ending": 1, "outer_planes_before_relaxing": "Ru₂O₂, O₂ at 0.5 Å, Sr₂O₂ at 2.2 Å", "on_the_relaxed_bare_face": "each element's outermost atom lies at a depth of 0.0 Å for O, 0.3 Å for Ru and 2.1 Å for Sr", "bare_work_function_eV": 4.78}, "film": {"formula": "Au", "space_group": "Fm-3m", "lattice_lengths_A": [4.112, 4.112, 4.112], "face": "(100)", "cells_in_the_ending": 1, "outer_planes_before_relaxing": "Au, Au at 2.1 Å", "note": "The lattice lengths are the unstrained crystal's, and the bare levels the strained film's.", "bare_work_function_eV": 5.31}, "fit": "4 cells of Au(100) on 1 of SrRuO₃(010), with [01-1] along [100], in 30.8 Å² and 54 atoms; the film is strained by −4.2% and −4.9% in the plane and +6.7% along its normal", "values": {"work_of_separation_J_per_m2": 1.49, "shortest_distance_across_A": 2.28, "contact_potential_eV": 0.54}, "standard_errors": {}, "definitions": {"work_of_separation_J_per_m2": "The energy to part the interface into two relaxed slabs, with the film still strained.", "shortest_distance_across_A": "The shortest distance between an atom of the substrate and one of the film.", "contact_potential_eV": "The film's work function less the substrate's, on the bare faces that join."}, "search": ["the learned potential PET-MAD, with D3's dispersion, relaxed 32 placings of 2 pairs of endings, and has a work of separation of 1.42 J/m² for this one", "SrRuO₃ ends, before relaxing and in one cell of its face, in Ru₂O₂, O₂ at 0.5 Å, Sr₂O₂ at 2.2 Å", "in the search, ferromagnetic SrRuO₃ kept its bulk's structure throughout"], "other_endings": ["in the same DFT with SrRuO₃ ending in Sr₂O₂, Ru₂O₂ at 1.8 Å, O₂ at 2.2 Å, which ranks 0.32 J/m² behind: contact potential +3.24 eV and work of separation 1.11 J/m², with a bare work function of 2.08 eV for SrRuO₃ and Au–O nearest across (its joined cell's furthest atom, of O, moved 0.10 Å)"], "bonding": "shortest distance across 2.28 Å (Au–O, the film's atom first); contacts within 1.17 times their covalent radii and 0.7 Å of both atoms' shortest: Au–O 6.5 per nm² at 2.28–2.29 Å, Au–Ru 6.5 per nm² at 2.69–2.70 Å", "structure": {"cell_A": [[5.532, 0.0, 0.0], [0.0, 5.568, 0.0], [0.0, 0.0, 38.4]], "symbols": "Sr Sr O O O O Ru Ru O O Sr Sr O O O O Ru Ru O O Sr Sr O O O O Ru Ru O O Au Au Au Au Au Au Au Au Au Au Au Au Au Au Au Au Au Au Au Au Au Au Au Au", "substrate_atoms": 30, "positions_from_the_learned_potential_A": [[5.41, 2.77, 7.54], [2.64, 0.02, 7.54], [2.79, 3.09, 7.54], [0.02, 5.26, 7.54], [3.99, 1.23, 9.28], [1.22, 1.55, 9.28], [0.0, 0.0, 9.51], [2.77, 2.78, 9.51], [1.54, 4.34, 9.73], [4.31, 4.01, 9.73], [0.12, 2.8, 11.47], [2.89, 5.55, 11.47], [2.75, 2.48, 11.47], [5.51, 0.31, 11.47], [4.31, 4.01, 13.2], [1.54, 4.34, 13.2], [2.77, 2.78, 13.43], [0.0, 0.0, 13.43], [1.22, 1.55, 13.65], [3.99, 1.23, 13.65], [5.41, 2.77, 15.39], [2.64, 0.02, 15.39], [2.79, 3.09, 15.39], [0.02, 5.26, 15.39], [3.99, 1.23, 17.13], [1.22, 1.55, 17.13], [0.0, 0.0, 17.35], [2.77, 2.78, 17.35], [1.54, 4.34, 17.58], [4.31, 4.01, 17.58], [3.66, 0.05, 30.86], [2.27, 1.44, 28.64], [3.66, 0.06, 26.43], [2.28, 1.45, 24.22], [3.68, 0.06, 22.04], [2.44, 1.48, 19.8], [0.89, 0.05, 30.86], [5.04, 1.44, 28.64], [0.89, 0.06, 26.43], [5.05, 1.44, 24.22], [0.93, 0.04, 22.03], [5.21, 1.4, 19.79], [3.66, 2.83, 30.86], [2.27, 4.22, 28.64], [3.66, 2.84, 26.43], [2.29, 4.23, 24.24], [3.7, 2.84, 22.03], [2.31, 4.25, 19.86], [0.89, 2.83, 30.86], [5.04, 4.22, 28.64], [0.89, 2.84, 26.43], [5.05, 4.23, 24.24], [0.92, 2.83, 22.04], [5.08, 4.2, 19.87]], "relaxed_positions_A": [[5.41, 2.77, 7.54], [2.64, 0.02, 7.54], [2.79, 3.09, 7.54], [0.02, 5.26, 7.54], [3.99, 1.23, 9.28], [1.22, 1.55, 9.28], [0.0, 0.0, 9.51], [2.77, 2.78, 9.51], [1.54, 4.34, 9.73], [4.31, 4.01, 9.73], [0.12, 2.8, 11.47], [2.89, 5.55, 11.47], [2.75, 2.48, 11.47], [5.51, 0.31, 11.47], [4.31, 4.02, 13.17], [1.54, 4.33, 13.17], [2.77, 2.78, 13.42], [0.0, 0.01, 13.42], [1.22, 1.56, 13.64], [3.99, 1.23, 13.64], [5.43, 2.78, 15.42], [2.67, 0.01, 15.42], [2.8, 3.13, 15.34], [0.03, 5.23, 15.34], [4.06, 1.3, 17.01], [1.29, 1.49, 17.01], [0.01, 0.04, 17.35], [2.77, 2.76, 17.35], [1.57, 4.34, 17.55], [4.33, 4.03, 17.55], [3.65, 0.03, 30.88], [2.27, 1.42, 28.67], [3.66, 0.04, 26.46], [2.28, 1.44, 24.27], [3.62, 0.02, 21.94], [2.56, 1.77, 19.84], [0.89, 0.03, 30.88], [5.03, 1.42, 28.67], [0.89, 0.04, 26.46], [5.04, 1.42, 24.27], [0.87, 0.04, 22.2], [5.32, 1.07, 19.83], [3.65, 2.81, 30.88], [2.27, 4.2, 28.67], [3.66, 2.82, 26.46], [2.26, 4.22, 24.28], [3.63, 2.81, 22.2], [1.81, 4.59, 19.81], [0.89, 2.81, 30.88], [5.03, 4.2, 28.67], [0.89, 2.82, 26.46], [5.03, 4.2, 24.28], [0.85, 2.83, 21.94], [4.57, 3.82, 19.81]], "largest_force_eV_per_A": 0.035}, "run_times": ["structure search with the learned potential PET-MAD and D3 (54 atoms): 114 s on 16 vCPUs (AMD EPYC).", "r²SCAN+rVV10 relaxation of a slab in our DFT code, 6 runs (24 to 54 atoms): 41 to 2,042 s each on 16 vCPUs (AMD EPYC).", "r²SCAN+rVV10 single point of a slab in our DFT code, 5 runs (24 to 54 atoms): 27 to 285 s each on 16 vCPUs (AMD EPYC, Intel Xeon)."]}